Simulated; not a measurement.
{"film": "amorphous In–Sn–Zn oxide (In:Sn:Zn = 4:1:1)", "atoms_in_a_cell": {"In": 40, "Sn": 10, "Zn": 10, "O": 90}, "method": "Plane-wave PAW calculations in our DFT code, on periodic amorphous cells of 52 to 72 metal atoms, which a learned potential quenched and r²SCAN relaxed. The other methods are single points there, and the nuclei are at rest. DD-PBE0 has 1/ε∞ of exact exchange, and HISS is a double range-separated hybrid. DD-RSH-CAM has Thomas and Fermi's range here, counting any filled outer d shells, which isn't fitted to ε(q) as the published method's is. In the gaps that share is 0.248 and that range 1.28 Å⁻¹, while for ε∞ DD-PBE0's share is 1.11 over r²SCAN's ε∞ of the cell. The structures are from the one k-point (¼, ¼, ¼), and the levels and masses from a 2×2×2 mesh that includes Γ. Permittivities are by perturbation theory, with the field on a shifted 2×2×2 mesh in r²SCAN, and at that one k-point in DD-PBE0, which lowered a hybrid's ε∞ by 1% in a cell of InGaZnO₄. The middle of the smooth cutoff is at 540 eV, or 510 in the hybrids and 570 in TASK, and the ageing's trials were at 330.", "film's_making": "The film is modelled by 6 cubic and periodic cells of 150 atoms, with no surface and no hydrogen of their own. They're fully oxidised (In at +3, Sn at +4, Zn at +2), so no cation dopes them, and they have no carriers. A learned potential cooled each from a melt, at 30 K/ps from 1,900 to 700 K, at no pressure. Its cations began mixed at random, and cells so small can't show whether they would separate. r²SCAN relaxed the cells to zero pressure, though a cube keeps a shear stress, mostly of 1 to 2 GPa, and aged them: it put a vacancy (neutral, and +2) or a proton at each O, or a hydride beside each metal atom, relaxed, undid that and relaxed again, and kept forms that were over 0.04 eV lower with no O–O or metal–metal bond. A wider search can still find lower ones. A sputtered or ALD film isn't made so, and its structure may differ.", "definitions": "The gap is from the highest filled level to the lowest empty one. The former is a localised tail state, so it isn't a Tauc gap. An edge's zero is the electrostatic potential within 0.5 Å of the O nuclei, less the free atom's, as a mean. It depends on the PAW datasets, so only changes between films in one method mean anything. Those aren't band offsets, since the zero moves with O's neighbours, as a core level does. The mass is the mean of three at the conduction band's minimum, with no carriers. The ions' part is harmonic and at fixed strain, and one soft mode can raise it greatly, so a film's is its cells' median. A metal atom is bonded to each O within 2.65 Å for In, 2.6 Å for Sn and 2.5 Å for Zn. The number of atoms that a state is spread over is the inverse of the sum of their shares' squares. Bragg strength is the mean of the three largest |⟨exp(ik·r)⟩|², and crystal-like atoms are counted by Steinhardt's q₆, each for the more ordered of the cations and the anions. A cell that passed 0.35 or 25% was dropped.", "known_errors": "The following tests are of the same methods in amorphous In–Ga–Zn oxides, and not in this film. In one cell of InGaZnO₄, Γ alone gave gaps within 0.05 eV (1.1%) of this mesh's in r²SCAN, TASK, HSE06, PBE0, DD-RSH-CAM and G₀W₀, and finer meshes raised r²SCAN's ε∞ by 0.4%. G₀W₀'s gap there, at Γ, was 21% wider from HSE06 than from r²SCAN. Before any ageing, eight cells of InGaZnO₄ that were three times as large had mean gaps at Γ 11 ± 4% narrower in r²SCAN and 7 ± 2% in HSE06 than eight of 168 atoms (with standard errors). So the gap isn't converged in size, probably since a larger cell holds a deeper tail state. In r²SCAN those cells were 1.3 ± 0.8% denser, and their mean bonds 0.1 to 0.2% longer. For ten cells drawn at random across the films, r²SCAN in VASP (at 600 eV, with its own PAW datasets) gave gaps at Γ 1.2 to 2.7% narrower than our DFT code's, and pressures of 0.8 to 1.1 GPa, which our DFT code's stiffnesses turn into 0.8 to 1.2% more volume. With harder datasets, at 750 eV and Γ alone, one of them had −0.6 GPa.", "lab_check": "Measured amorphous oxides with Sn, Si or Mg were compared with the nearest of our films, or with a mean of two. Films with W, Al, Hf or any other added cation weren't checked, nor were any masses, edges or permittivities. Four densities, of In–Si and In–Sn oxides, were 7.2% off in r²SCAN (root mean square), and their changes by 60% of the measured ones, which misses our bars of 5 and 50%. In–Si's three were 5 to 9% too high and In–Sn's 4% too low, but they were measured in different ways. With no bar set, ours were 16 and 21% denser than an ALD Sn–Zn oxide and SnO₂ from solution. The peaks of nine In–O, Sn–O and Zn–O bond lengths were 0.8% off (root mean square), within our bar of 2%. Against six measured gaps of oxides with Sn or Mg, HSE06's were 17 to 45% too narrow (31% on average), which misses our bar of 15%, r²SCAN's 63% and TASK's 36%, while DD-RSH-CAM's were on average 18% too wide. HISS's and DD-PBE0's were 12 and 15% off, either way (root mean squares). No method gave the changes from film to film better than guessing none, though the papers' ways of reading a gap differ by about as much as their films do. A measured gap is an extrapolated onset, which leaves out the tail states that set these.", "cell": 2, "structure_in_r²SCAN": {"cube's_side_Å": 12.4698, "positions_Å": ["In 10.104 1.160 5.843", "In 4.291 7.724 6.956", "In 0.653 11.429 9.948", "In 5.914 10.209 4.885", "In 1.363 2.932 6.384", "In 10.503 0.229 2.146", "In 9.964 5.146 10.182", "In 1.041 0.877 3.885", "In 8.801 2.483 12.339", "In 3.935 6.286 0.326", "In 11.395 8.724 10.845", "In 0.659 6.860 2.146", "In 0.018 2.990 1.452", "In 9.189 3.262 3.115", "In 6.929 5.066 12.039", "In 1.872 9.291 12.278", "In 7.185 6.278 5.536", "In 1.391 6.792 5.112", "In 10.540 10.712 7.929", "In 9.281 11.203 11.243", "In 3.629 12.353 10.915", "In 0.284 5.261 8.251", "In 10.554 9.438 1.355", "In 9.025 1.646 9.129", "In 2.829 2.845 12.180", "In 3.354 5.091 9.484", "In 10.177 5.948 0.810", "In 9.056 10.149 4.585", "In 4.384 6.690 3.923", "In 7.306 12.241 7.413", "In 7.180 0.875 3.708", "In 2.430 10.144 3.784", "In 5.805 1.401 0.362", "In 10.495 7.438 7.185", "In 1.173 12.125 6.785", "In 11.947 9.941 4.661", "In 7.196 2.759 6.546", "In 12.043 2.449 10.436", "In 0.720 5.775 11.519", "In 1.100 8.364 8.498", "Sn 7.345 11.136 1.351", "Sn 3.940 10.763 8.017", "Sn 6.081 3.850 2.677", "Sn 4.591 9.466 1.502", "Sn 10.240 6.893 3.905", "Sn 6.428 5.705 8.681", "Sn 7.088 7.473 2.467", "Sn 4.138 0.823 5.957", "Sn 7.313 9.143 8.083", "Sn 2.499 3.881 3.504", "Zn 11.812 4.229 4.642", "Zn 1.799 12.464 1.029", "Zn 5.024 8.234 10.485", "Zn 9.997 4.362 6.680", "Zn 2.253 1.861 8.986", "Zn 7.751 8.377 11.722", "Zn 6.289 11.161 10.416", "Zn 4.337 0.241 2.664", "Zn 5.702 2.316 9.852", "Zn 4.324 4.227 5.873", "O 12.211 4.486 10.164", "O 4.597 6.763 8.791", "O 9.361 6.165 5.632", "O 7.756 3.461 1.590", "O 7.519 11.108 3.419", "O 0.883 8.576 3.807", "O 2.335 4.611 5.472", "O 7.607 10.939 9.000", "O 10.703 10.600 3.105", "O 8.985 0.755 11.078", "O 0.952 11.320 4.763", "O 9.585 9.062 11.897", "O 11.114 6.644 11.401", "O 9.485 11.306 0.943", "O 5.015 6.013 5.895", "O 6.999 7.281 7.427", "O 10.203 3.275 4.901", "O 1.054 9.338 10.354", "O 7.223 4.752 7.035", "O 2.478 1.339 7.128", "O 0.400 7.016 6.918", "O 10.501 5.598 8.196", "O 5.258 4.650 0.988", "O 4.614 10.347 9.900", "O 0.088 0.707 2.007", "O 2.759 4.846 11.522", "O 5.407 1.899 2.417", "O 12.261 9.408 0.228", "O 12.146 4.100 6.614", "O 7.373 10.559 11.875", "O 1.587 6.464 9.528", "O 2.236 3.349 1.635", "O 5.300 12.433 4.501", "O 1.845 11.542 11.805", "O 2.522 12.200 2.825", "O 4.439 4.409 3.763", "O 9.597 0.102 7.826", "O 0.424 1.017 9.280", "O 7.034 1.701 8.502", "O 4.444 9.835 3.539", "O 12.270 5.096 0.973", "O 12.116 6.059 4.106", "O 2.752 1.991 4.604", "O 5.405 9.524 7.115", "O 9.153 4.612 12.102", "O 7.550 0.667 1.390", "O 3.173 7.884 5.180", "O 2.304 5.978 3.168", "O 5.074 2.563 6.284", "O 0.530 3.132 3.577", "O 5.179 12.334 7.491", "O 10.990 10.882 10.099", "O 2.875 9.044 7.811", "O 3.564 2.065 10.324", "O 12.442 1.204 5.793", "O 1.988 3.842 8.348", "O 6.811 5.699 3.429", "O 5.644 0.438 10.940", "O 5.276 11.433 1.326", "O 3.154 11.416 6.147", "O 5.378 6.378 11.316", "O 10.526 11.186 5.765", "O 6.757 2.890 11.573", "O 10.628 8.442 5.242", "O 7.595 10.364 6.133", "O 0.204 10.700 7.865", "O 0.755 2.273 12.086", "O 7.813 0.870 5.758", "O 6.661 9.193 1.502", "O 5.205 4.149 9.138", "O 11.096 7.521 2.048", "O 9.316 2.683 7.271", "O 8.823 8.275 3.244", "O 6.334 8.033 4.403", "O 4.867 7.376 2.003", "O 2.600 9.678 1.710", "O 9.277 9.032 7.793", "O 7.837 5.492 10.029", "O 4.027 8.713 12.140", "O 7.238 3.027 4.222", "O 7.880 6.871 0.656", "O 10.059 2.977 10.300", "O 1.810 7.102 0.365", "O 3.600 1.006 0.381", "O 11.518 8.290 8.821", "O 2.583 11.908 9.049", "O 9.700 5.321 2.769", "O 6.906 8.409 9.955", "O 9.434 1.004 3.705", "O 10.391 2.332 1.363"], "greatest_shear_stress_from_being_held_cubic_GPa": 1.0}, "network_in_r²SCAN": {"percent_of_atoms_by_their_number_of_bonds": {"In": {"4": 2, "5": 30, "6": 62, "7": 5}, "Sn": {"5": 10, "6": 90}, "Zn": {"4": 60, "5": 40}, "O": {"3": 32, "4": 68}}, "bonds'_quartiles_Å": {"In–O": [2.113, 2.182, 2.256], "Sn–O": [2.037, 2.07, 2.112], "Zn–O": [1.936, 2.011, 2.098]}, "percent_of_linked_polyhedra_that_share": {"a corner": 68, "an edge": 32, "a face": 1}, "radius_of_a_cell's_widest_void_to_the_nuclei_Å": 2.7, "Bragg_strength": 0.28, "percent_of_crystal-like_atoms": 7, "mean_Bader_charges_e": {"In": 1.94, "Sn": 2.54, "Zn": 1.32, "O": -1.29}}, "edge_states_in_HSE06": {"highest_filled": {"atoms_that_it_is_spread_over": 15, "percent_on": {"In": 4, "Sn": 0, "Zn": 10, "O": 85}}, "lowest_empty": {"atoms_that_it_is_spread_over": 140, "percent_on": {"In": 35, "Sn": 7, "Zn": 6, "O": 52}}}, "warnings_on_these_values": ["permittivities: soft_polar_mode", "DD-PBE0's ε∞: coarse_field_mesh"], "values": {"gap, in eV": {"r²SCAN": 0.93, "TASK": 1.78, "HSE06": 1.94, "HISS": 2.82, "DD-PBE0": 2.61, "DD-RSH-CAM": 3.35}, "valence edge against a reference at the O atoms, in eV": {"r²SCAN": -10.18, "TASK": -10.67, "HSE06": -10.95, "HISS": -11.93, "DD-PBE0": -11.34, "DD-RSH-CAM": -12.1}, "conduction edge against a reference at the O atoms, in eV": {"r²SCAN": -9.26, "TASK": -8.89, "HSE06": -9.01, "HISS": -9.11, "DD-PBE0": -8.74, "DD-RSH-CAM": -8.76}, "electron's effective mass, in m₀": {"r²SCAN": 0.193, "TASK": 0.242, "HSE06": 0.217}, "optical permittivity ε∞": {"r²SCAN": 4.49, "DD-PBE0": 4.04}, "ions' part of the static permittivity": {"r²SCAN": 11.4}, "density, in g/cm³": {"r²SCAN": 6.74}, "mean In–O bond, in Å": {"r²SCAN": 2.196}, "mean Sn–O bond, in Å": {"r²SCAN": 2.083}, "mean Zn–O bond, in Å": {"r²SCAN": 2.038}, "mean number of bonds of In": {"r²SCAN": 5.7}, "mean number of bonds of Sn": {"r²SCAN": 5.9}, "mean number of bonds of Zn": {"r²SCAN": 4.4}, "mean number of bonds of O": {"r²SCAN": 3.68}}, "ageing_in_r²SCAN": {"trials": 558, "distinct_lower_forms_found,_summed_over_their_rounds": 14, "lower_forms_taken": 1, "each_cell's_fall_in_energy_eV": [0.27], "like_trials_afterwards_at_random_sites": 24, "falls_of_over_0.04_eV_in_those": []}, "note_on_the_runs": "A run of the ageing, or of its test, holds up to about 50 relaxations, of which only the longest gives the steps and atoms below. A figure in a warning there is one run's.", "run_times": ["anneals by molecular dynamics, and relaxations with a learned potential, and not DFT, 3 runs (150 atoms): 93 to 814 s each on one shared H100.", "r²SCAN relaxation of the atoms and the volume, in our DFT code, 2 runs (150 atoms): 75 to 77 s each on 16 vCPUs (AMD EPYC, Intel Xeon).", "rough r²SCAN relaxations that age the cell, in our DFT code, 186 runs (149 to 151 atoms): 197 to 1,934 s each on 8 vCPUs (AMD EPYC, Intel Xeon).", "r²SCAN relaxations of the ageing's lower forms, in our DFT code (150 atoms): 524 s on 16 vCPUs (Intel Xeon).", "permittivities by perturbation theory, in r²SCAN and then DD-PBE0, in our DFT code (150 atoms): 86 s on one H100.", "single points in r²SCAN, TASK, HSE06, HISS, DD-PBE0, DD-RSH-CAM, with the search for lower states, in our DFT code (150 atoms): 168 s on one H100.", "effective masses by perturbation theory, in r²SCAN, TASK and HSE06, in our DFT code (150 atoms): 25 s on one H100.", "r²SCAN relaxations that test the cell's ageing, in our DFT code (149 atoms): 1,171 s on 16 vCPUs (AMD EPYC)."]}